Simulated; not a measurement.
{"formula": "Ca3Au8Al3", "space_group": "C2/m", "property": "plasma frequency and Fermi velocity", "method": {"name": "r²SCAN", "program": "The DFT code and BoltzTraP2 26.3.1", "known_error": "In our tests on 28 metals, its plasma frequencies missed the measured ones by 13% in the median and were mostly too high, most of all in the magnets Fe and FeSn, at 1.7 and 2.6 times the measured."}, "notes": ["BoltzTraP2 interpolated the bands from 1566 irreducible k-points. The sums over the Fermi surface are at 300 K, without spin–orbit coupling. The plasma frequency is Drude's, unscreened. All electrons are taken to have one mean free path λ, which isn't calculated. Correlations that make electrons heavier are left out."], "structure": {"cell": {"a": 16.345, "b": 4.532, "c": 8.973, "beta": 122.06}, "sites": [["Ca", "2a", 0, 0, 0], ["Ca", "4i", 0.2938, 0, 0.3334], ["Au", "4i", 0.1194, 0, 0.3988], ["Au", "4i", 0.1387, 0, 0.8398], ["Au", "4i", 0.3507, 0, 0.749], ["Au", "4i", 0.4877, 0, 0.3179], ["Al", "2c", 0, 0, 0.5], ["Al", "4i", 0.324, 0, 0.9969]], "relaxed_in": "r²SCAN", "starting_structure": "a calculated one from the Alexandria database"}, "values": {"plasma_frequency_eV": 4.2, "rms_fermi_velocity_1e5_m_per_s": 6.06, "resistivity_times_mean_free_path_1e-16_ohm_m2": 18.3, "lowest_plasma_frequency_eV": 3.5, "highest_plasma_frequency_eV": 5.05, "resistivity_times_mean_free_path_along_best_axis_1e-16_ohm_m2": 13.3, "resistivity_times_mean_free_path_along_worst_axis_1e-16_ohm_m2": 25.3}, "ground_state": {"method": "r²SCAN", "program": "dft", "energy_above_hull_meV_per_atom": 3, "magnetic_order": "none"}, "notes_on_the_results": {"notes": ["The plasma frequency is 5.05 eV along b, 3.91 at 20° from the normal to the ab plane and 3.50 at 20° from a, with a root mean square of 4.20. On their own k-mesh, these sums have 0.37 states per eV and atom at the Fermi level.", "The resistivity times λ is 13.3 × 10⁻¹⁶ Ω m² along b, 20.4 at 19° from the normal to the ab plane and 25.3 at 19° from a, with a harmonic mean of 18.3."]}, "run_times": {"this_property": ["r²SCAN single point with band energies, 8 runs (14 atoms, 144 k-points): from 19 s (bands at 85 k-points) to 45 s (bands at 320 k-points) on 16 vCPUs (AMD EPYC), summing to 4.9 min.", "BoltzTraP2, band interpolation and Boltzmann transport, 4 runs (14 atoms, 8 bands): from 4 s (85 irreducible k-points) to 14 s (1,566 irreducible k-points) on 4 vCPUs (AMD EPYC), summing to 29 s.", "Together these used 80 vCPU-minutes."]}}